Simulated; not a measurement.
{"series": "The ions of Zr(NMe2)ₙ, in the gas", "what_changes": "the number of NMe2 ligands, n", "about": "These values are gathered from the members' own records, and the series may have further members that aren't given here. A pair of members is compared in the methods that have both. The methods disagree on it if two put it in opposite orders, each by more than any stated margin, and it's otherwise too close to tell if one is within that margin. Signs are counted likewise. A percentage is null where the mean size is within the margin. Agreement between methods doesn't show that they're right.", "quantities": [{"quantity": "the vertical ionisation energy, in eV", "methods_and_checks": ["Single points in PySCF, in a triple-zeta basis with diffuse functions (quadruple zeta for CCSD(T)), on ωB97X-D3(BJ) structures, with a shared spin–orbit shift and, unless the value is vertical, zero-point energy. A member may never have been made. The check that follows covers only the members that are marked as within it. On 24 measured vertical ionisation energies of transition metals' compounds (d⁰ and d¹⁰ halides and oxides, metallocenes and two carbonyls), ωB97M-V is off by a mean of 0.22 eV (2.3%), which passes the limit of 5% that was set beforehand, as do its trends."], "members": [{"member": "Zr(NMe2)", "note": "The methods disagree on the spin of Zr(NMe2): the quartet is lower in r²SCAN-D4, by up to 0.06 eV. The relaxed Zr(NMe2) is taken as the doublet in every method.", "ωB97M-V": 5.84, "PBE0-D3(BJ)": 5.59, "r²SCAN-D4": 5.56, "B2GP-PLYP-D3(BJ)": 5.71, "CCSD(T)": 5.94}, {"member": "Zr(NMe2)2", "note": "The methods disagree on the spin of Zr(NMe2)2: the triplet is lower in r²SCAN-D4, by up to 0.03 eV. The relaxed Zr(NMe2)2 is taken as the singlet in every method. In ωB97M-V, Zr(NMe2)2 is a mixture of spins (⟨S²⟩ is 0.52, against 0.00 for a pure singlet), and no energy is corrected for that.", "ωB97M-V": 5.64, "PBE0-D3(BJ)": 5.56, "r²SCAN-D4": 5.54, "B2GP-PLYP-D3(BJ)": 5.6, "CCSD(T)": 5.65}, {"member": "Zr(NMe2)3", "ωB97M-V": 5.27, "PBE0-D3(BJ)": 5.24, "r²SCAN-D4": 5.24, "B2GP-PLYP-D3(BJ)": 5.17}, {"member": "Zr(NMe2)4", "ωB97M-V": 7.52, "PBE0-D3(BJ)": 7.03, "r²SCAN-D4": 6.68, "B2GP-PLYP-D3(BJ)": 7.3}], "agreement": {"margin": 0.05, "all methods": {"on_each_member's_sign": {"agree": 4, "disagree": 0}, "on_each_pair's_order": {"agree": 5, "disagree": 0, "too_close_to_tell": 1}}, "PBE0-D3(BJ) against ωB97M-V": {"on_each_member's_sign": {"agree": 4, "disagree": 0}, "on_each_pair's_order": {"agree": 5, "disagree": 0, "too_close_to_tell": 1}, "mean_difference": -0.212, "mean_absolute_difference_as_percent_of_the_mean_size": 3.5, "mean_absolute_difference_in_changes_between_members_as_percent_of_their_mean_size": 22.3}, "r²SCAN-D4 against ωB97M-V": {"on_each_member's_sign": {"agree": 4, "disagree": 0}, "on_each_pair's_order": {"agree": 5, "disagree": 0, "too_close_to_tell": 1}, "mean_difference": -0.312, "mean_absolute_difference_as_percent_of_the_mean_size": 5.2, "mean_absolute_difference_in_changes_between_members_as_percent_of_their_mean_size": 37.6}, "B2GP-PLYP-D3(BJ) against ωB97M-V": {"on_each_member's_sign": {"agree": 4, "disagree": 0}, "on_each_pair's_order": {"agree": 6, "disagree": 0}, "mean_difference": -0.122, "mean_absolute_difference_as_percent_of_the_mean_size": 2.0, "mean_absolute_difference_in_changes_between_members_as_percent_of_their_mean_size": 8.2}, "CCSD(T) against ωB97M-V": {"on_each_member's_sign": {"agree": 2, "disagree": 0}, "on_each_pair's_order": {"agree": 1, "disagree": 0}, "mean_difference": 0.055, "mean_absolute_difference_as_percent_of_the_mean_size": 1.0, "mean_absolute_difference_in_changes_between_members_as_percent_of_their_mean_size": 45.0}}}, {"quantity": "the adiabatic ionisation energy, in eV", "methods_and_checks": ["Single points in PySCF, in a triple-zeta basis with diffuse functions (quadruple zeta for CCSD(T)), on ωB97X-D3(BJ) structures, with a shared spin–orbit shift and, unless the value is vertical, zero-point energy. A member may never have been made. Each ion has the lowest form that any start reached. Other isomers weren't searched for, and may lie lower. The check that follows covers only the members that are marked as within it. On 23 measured adiabatic ionisation energies of transition metals' compounds (small oxides, carbonyls, Cp compounds and three monofluorides), ωB97M-V is off by a mean of 0.22 eV (2.9%), which passes the limit of 5% that was set beforehand, as do its trends."], "members": [{"member": "Zr(NMe2)", "note": "Zr(NMe2)⁺ has 1 new Zr–C contact at a bonding distance (2.59 Å) and 1 new Zr–H contact at a bonding distance (2.32 Å). So this value isn't comparable with an intact ion's. The methods disagree on the spin of Zr(NMe2): the quartet is lower in r²SCAN-D4, by up to 0.06 eV. The relaxed Zr(NMe2) is taken as the doublet in every method.", "ωB97M-V": 5.74, "PBE0-D3(BJ)": 5.5, "r²SCAN-D4": 5.48, "B2GP-PLYP-D3(BJ)": 5.65, "CCSD(T)": 5.88}, {"member": "Zr(NMe2)2", "note": "The methods disagree on the spin of Zr(NMe2)2: the triplet is lower in r²SCAN-D4, by up to 0.03 eV. The relaxed Zr(NMe2)2 is taken as the singlet in every method. In ωB97M-V, Zr(NMe2)2 is a mixture of spins (⟨S²⟩ is 0.52, against 0.00 for a pure singlet), and no energy is corrected for that.", "ωB97M-V": 5.49, "PBE0-D3(BJ)": 5.41, "r²SCAN-D4": 5.42, "B2GP-PLYP-D3(BJ)": 5.33, "CCSD(T)": 5.48}, {"member": "Zr(NMe2)3", "ωB97M-V": 5.17, "PBE0-D3(BJ)": 5.14, "r²SCAN-D4": 5.15, "B2GP-PLYP-D3(BJ)": 5.07}, {"member": "Zr(NMe2)4", "ωB97M-V": 6.79, "PBE0-D3(BJ)": 6.61, "r²SCAN-D4": 6.46, "B2GP-PLYP-D3(BJ)": 6.74}], "agreement": {"margin": 0.05, "all methods": {"on_each_member's_sign": {"agree": 4, "disagree": 0}, "on_each_pair's_order": {"agree": 6, "disagree": 0}}, "PBE0-D3(BJ) against ωB97M-V": {"on_each_member's_sign": {"agree": 4, "disagree": 0}, "on_each_pair's_order": {"agree": 6, "disagree": 0}, "mean_difference": -0.133, "mean_absolute_difference_as_percent_of_the_mean_size": 2.3, "mean_absolute_difference_in_changes_between_members_as_percent_of_their_mean_size": 14.3}, "r²SCAN-D4 against ωB97M-V": {"on_each_member's_sign": {"agree": 4, "disagree": 0}, "on_each_pair's_order": {"agree": 6, "disagree": 0}, "mean_difference": -0.17, "mean_absolute_difference_as_percent_of_the_mean_size": 2.9, "mean_absolute_difference_in_changes_between_members_as_percent_of_their_mean_size": 21.9}, "B2GP-PLYP-D3(BJ) against ωB97M-V": {"on_each_member's_sign": {"agree": 4, "disagree": 0}, "on_each_pair's_order": {"agree": 6, "disagree": 0}, "mean_difference": -0.1, "mean_absolute_difference_as_percent_of_the_mean_size": 1.7, "mean_absolute_difference_in_changes_between_members_as_percent_of_their_mean_size": 6.7}, "CCSD(T) against ωB97M-V": {"on_each_member's_sign": {"agree": 2, "disagree": 0}, "on_each_pair's_order": {"agree": 1, "disagree": 0}, "mean_difference": 0.065, "mean_absolute_difference_as_percent_of_the_mean_size": 1.3, "mean_absolute_difference_in_changes_between_members_as_percent_of_their_mean_size": 60.0}}}, {"quantity": "the adiabatic electron affinity, in eV", "methods_and_checks": ["Single points in PySCF, in a triple-zeta basis with diffuse functions (quadruple zeta for CCSD(T)), on ωB97X-D3(BJ) structures, with a shared spin–orbit shift and, unless the value is vertical, zero-point energy. A member may never have been made. Each ion has the lowest form that any start reached. Other isomers weren't searched for, and may lie lower. The check that follows covers only the members that are marked as within it. On 36 measured adiabatic electron affinities of transition metals' compounds (mostly oxides and carbonyls, with only two halides), ωB97M-V is off by a mean of 0.20 eV (9.8%), which passes the limit of 12% that was set beforehand, as do its trends."], "members": [{"member": "Zr(NMe2)", "note": "The methods disagree on the spin of Zr(NMe2): the quartet is lower in r²SCAN-D4, by up to 0.06 eV. The relaxed Zr(NMe2) is taken as the doublet in every method. In the reference determinant of B2GP-PLYP-D3(BJ), Zr(NMe2)⁻ is a mixture of spins (⟨S²⟩ is 2.20, against 2.00 for a pure triplet), which makes B2GP-PLYP-D3(BJ) less sure.", "ωB97M-V": 0.42, "PBE0-D3(BJ)": 0.56, "r²SCAN-D4": 0.59, "B2GP-PLYP-D3(BJ)": 0.33, "CCSD(T)": 0.42}, {"member": "Zr(NMe2)2", "note": "The methods disagree on the spin of Zr(NMe2)2: the triplet is lower in r²SCAN-D4, by up to 0.03 eV. The relaxed Zr(NMe2)2 is taken as the singlet in every method. In ωB97M-V, Zr(NMe2)2 is a mixture of spins (⟨S²⟩ is 0.52, against 0.00 for a pure singlet), and no energy is corrected for that. Its own record has more doubts.", "ωB97M-V": 0.36, "PBE0-D3(BJ)": 0.32, "r²SCAN-D4": 0.31, "B2GP-PLYP-D3(BJ)": 0.32, "CCSD(T)": 0.45}, {"member": "Zr(NMe2)3", "note": "Zr(NMe2)3⁻ holds its electron so weakly that more diffuse functions might bind it markedly more.", "ωB97M-V": 0.08, "PBE0-D3(BJ)": 0.08, "r²SCAN-D4": 0.06, "B2GP-PLYP-D3(BJ)": 0.21}, {"member": "Zr(NMe2)4", "note": "In ωB97M-V the anion lies above the neutral and a free electron, so it's at best metastable.", "ωB97M-V": -0.39, "PBE0-D3(BJ)": -0.37, "r²SCAN-D4": -0.34, "B2GP-PLYP-D3(BJ)": -0.56}], "agreement": {"margin": 0.05, "all methods": {"on_each_member's_sign": {"agree": 4, "disagree": 0}, "on_each_pair's_order": {"agree": 5, "disagree": 0, "too_close_to_tell": 1}}, "PBE0-D3(BJ) against ωB97M-V": {"on_each_member's_sign": {"agree": 4, "disagree": 0}, "on_each_pair's_order": {"agree": 6, "disagree": 0}, "mean_difference": 0.03, "mean_absolute_difference_as_percent_of_the_mean_size": 16.0, "mean_absolute_difference_in_changes_between_members_as_percent_of_their_mean_size": 20.7}, "r²SCAN-D4 against ωB97M-V": {"on_each_member's_sign": {"agree": 4, "disagree": 0}, "on_each_pair's_order": {"agree": 6, "disagree": 0}, "mean_difference": 0.0375, "mean_absolute_difference_as_percent_of_the_mean_size": 23.2, "mean_absolute_difference_in_changes_between_members_as_percent_of_their_mean_size": 26.9}, "B2GP-PLYP-D3(BJ) against ωB97M-V": {"on_each_member's_sign": {"agree": 4, "disagree": 0}, "on_each_pair's_order": {"agree": 5, "disagree": 0, "too_close_to_tell": 1}, "mean_difference": -0.0425, "mean_absolute_difference_as_percent_of_the_mean_size": 34.4, "mean_absolute_difference_in_changes_between_members_as_percent_of_their_mean_size": 35.1}, "CCSD(T) against ωB97M-V": {"on_each_member's_sign": {"agree": 2, "disagree": 0}, "on_each_pair's_order": {"agree": 0, "disagree": 0, "too_close_to_tell": 1}, "mean_difference": 0.045, "mean_absolute_difference_as_percent_of_the_mean_size": 11.5, "mean_absolute_difference_in_changes_between_members_as_percent_of_their_mean_size": 150.0}}}, {"quantity": "the peak of the total cross section for ionisation by electrons, in Å²", "methods_and_checks": ["The binary-encounter-Bethe (BEB) model, on PySCF's Hartree–Fock orbitals with its threshold moved to DFT's ionisation energy, or on G₀W₀'s levels from ωB97X-D3(BJ). Both have core potentials beyond Ne. On 1 measured peak cross section of a transition metal's compound, BEB on Hartree–Fock's levels is off by 0.30 Å² (2.0%), but that is too few to judge."], "members": [{"member": "Zr(NMe2)", "note": "The methods disagree on the spin of Zr(NMe2): the quartet is lower in r²SCAN-D4, by up to 0.06 eV. The relaxed Zr(NMe2) is taken as the doublet in every method.", "BEB on Hartree–Fock's levels": 13.9, "BEB on G₀W₀'s levels": 16.0}, {"member": "Zr(NMe2)2", "note": "The methods disagree on the spin of Zr(NMe2)2: the triplet is lower in r²SCAN-D4, by up to 0.03 eV. The relaxed Zr(NMe2)2 is taken as the singlet in every method. In ωB97M-V, Zr(NMe2)2 is a mixture of spins (⟨S²⟩ is 0.52, against 0.00 for a pure singlet), and no energy is corrected for that.", "BEB on Hartree–Fock's levels": 21.1, "BEB on G₀W₀'s levels": 24.6}, {"member": "Zr(NMe2)3", "BEB on Hartree–Fock's levels": 28.4, "BEB on G₀W₀'s levels": 32.8}, {"member": "Zr(NMe2)4", "BEB on Hartree–Fock's levels": 35.9, "BEB on G₀W₀'s levels": 41.2}], "agreement": {"BEB on G₀W₀'s levels against BEB on Hartree–Fock's levels": {"on_each_member's_sign": {"agree": 4, "disagree": 0}, "on_each_pair's_order": {"agree": 6, "disagree": 0}, "mean_difference": 3.83, "mean_absolute_difference_as_percent_of_the_mean_size": 15.4, "mean_absolute_difference_in_changes_between_members_as_percent_of_their_mean_size": 14.3}}}, {"quantity": "the mean static electronic polarisability, in Å³", "methods_and_checks": ["ωB97M-V without its VV10 term, in PySCF, with all electrons in x2c-TZVPPall and diffuse functions. The polarisability is the electronic part alone, from the dipole in small static fields. The check that follows covers only the members that are marked as within it. On 16 measured polarisabilities (of hydrides, halides, three metallocenes and OsO4), ωB97M-V is off by a mean of 0.31 Å³ (3.6%), which passes the limit of 6% that was set beforehand, as do its trends."], "members": [{"member": "Zr(NMe2)", "note": "The methods disagree on the spin of Zr(NMe2): the quartet is lower in r²SCAN-D4, by up to 0.06 eV. The relaxed Zr(NMe2) is taken as the doublet in every method.", "ωB97M-V": 22.6}, {"member": "Zr(NMe2)2", "note": "The methods disagree on the spin of Zr(NMe2)2: the triplet is lower in r²SCAN-D4, by up to 0.03 eV. The relaxed Zr(NMe2)2 is taken as the singlet in every method. In ωB97M-V, Zr(NMe2)2 is a mixture of spins (⟨S²⟩ is 0.52, against 0.00 for a pure singlet), and no energy is corrected for that.", "ωB97M-V": 23.5}, {"member": "Zr(NMe2)3", "ωB97M-V": 24.8}, {"member": "Zr(NMe2)4", "ωB97M-V": 27.8}]}]}